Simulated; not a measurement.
{"material": "PdSn₂", "family": "compounds of solder joints and wire bonds", "design": {"compound": "PdSn2", "pad": "Pd", "solder": "Sn"}, "formula": "PdSn2", "started_from": "a measured structure of the plain compound (Solid State Sciences 6, 147, 2004; Crystallography Open Database 1536200)", "space_group_of_that_start": "I4_1/acd", "method": "r²SCAN, at 0 K, with the cell and atoms relaxed and without spin–orbit coupling", "check_against_measurements": {"summary": "For plain compounds the change of volume passed its check against diffraction, where differences between two missed by 1.6 percentage points (root mean square, 106 crystals), or 2.1 for those of Fe and Co (19). Differences in the heat missed calorimetry's by 11 kJ for each mole of atoms on 44 crystals, and by 9 on 8 of Fe and Co. Young's modulus was compared with measurements on 15, one of them calculated in another structure, while Fe₃Al, tried later, gave no value. The energy above rivals is unchecked.", "properties": {"change of volume": {"bar": "met", "least_change_taken_as_resolved": "2.2 percentage points"}, "heat of reaction": {"bar": "missed, with an error in a change of 11 kJ for each mole of atoms, against a bar of 8 and 27 for predicting no change", "least_change_taken_as_resolved": "11.1 kJ/mol of atoms"}, "Young's modulus": {"bar": "missed, with an error in a ratio of a factor of 1.33, against a bar of 1.22 and 1.58 for predicting no change", "least_change_taken_as_resolved": "34%"}}}, "warnings": "The compound is in the lowest of the ordered structures that were tried, which isn't always the one that is known, and it may form only when hot or under pressure. Most measured compounds of Cu, Ni, Fe and Co give out more heat than is calculated, so a positive heat needn't mean that one doesn't form. The rivals are the elements and a list of binary compounds, calculated in the same way, with no solid solutions or ternary compounds. Phonons aren't tested.", "volume_change_on_forming_from_the_solid_elements_percent": -6.52, "heat_of_formation_kJ_per_mole_of_atoms": -40.47, "energy_above_its_rivals_kJ_per_mole_of_atoms": -2.36, "rivals_lowest_mixture_by_shares_of_the_atoms": {"PdSn": 0.444, "PdSn4": 0.556}, "largest_move_of_an_atom_on_relaxing_angstrom": 0.02, "largest_strain_of_the_cells_shape_percent": 0.1, "passes_the_test_of_stability": true, "test_of_stability": "On relaxing, no atom moves by over 0.6 Å and the cell's shape strains by at most 12%. The crystal also lies at most 5 kJ for each mole of atoms above its rivals, or, if the compound without additives already lies above its own rivals, at most 5 kJ more than that.", "volume_cubic_angstrom_per_atom": 21.827, "density_g_per_cm3": 8.72, "structure_before_relaxing": {"cell_angstrom": [[-3.2455, 3.2455, 12.1765], [3.2455, -3.2455, 12.1765], [3.2455, 3.2455, -12.1765]], "symbols": ["Pd", "Pd", "Pd", "Pd", "Pd", "Pd", "Pd", "Pd", "Sn", "Sn", "Sn", "Sn", "Sn", "Sn", "Sn", "Sn", "Sn", "Sn", "Sn", "Sn", "Sn", "Sn", "Sn", "Sn"], "fractional_positions": [[0.4417, 0.4417, -0.0], [0.3083, 0.8083, 0.5], [0.1917, 0.6917, 0.5], [0.5583, 0.5583, 0.0], [0.8083, 0.3083, 0.5], [0.9417, 0.9417, -0.0], [0.0583, 0.0583, 0.0], [0.6917, 0.1917, 0.5], [0.125, 0.6224, 0.9974], [0.625, 0.6276, 0.5026], [0.3724, 0.875, 0.9974], [0.3776, 0.375, 0.5026], [0.625, 0.1276, 0.0026], [0.125, 0.1224, 0.4974], [0.8776, 0.375, 0.0026], [0.8724, 0.875, 0.4974], [0.4078, 0.4078, 0.3156], [0.3422, 0.8422, 0.1844], [0.1578, 0.3422, 0.5], [0.5922, 0.9078, -0.0], [0.0922, 0.0922, 0.6844], [0.6578, 0.1578, 0.8156], [0.8422, 0.6578, 0.5], [0.9078, 0.5922, -0.0]]}, "structure_after_relaxing": {"cell_angstrom": [[-3.2658, 3.2658, 12.279], [3.2658, -3.2658, 12.279], [3.2658, 3.2658, -12.279]], "symbols": ["Pd", "Pd", "Pd", "Pd", "Pd", "Pd", "Pd", "Pd", "Sn", "Sn", "Sn", "Sn", "Sn", "Sn", "Sn", "Sn", "Sn", "Sn", "Sn", "Sn", "Sn", "Sn", "Sn", "Sn"], "fractional_positions": [[0.44161, 0.44161, 0.0], [0.30839, 0.80839, 0.5], [0.19161, 0.69161, 0.5], [0.55839, 0.55839, 0.0], [0.80839, 0.30839, 0.5], [0.94161, 0.94161, 0.0], [0.05839, 0.05839, 0.0], [0.69161, 0.19161, 0.5], [0.125, 0.62579, 1.00079], [0.625, 0.62421, 0.49921], [0.37579, 0.875, 1.00079], [0.37421, 0.375, 0.49921], [0.625, 0.12421, -0.00079], [0.125, 0.12579, 0.50079], [0.87421, 0.375, -0.00079], [0.87579, 0.875, 0.50079], [0.40861, 0.40861, 0.31722], [0.34139, 0.84139, 0.18278], [0.15861, 0.34139, 0.5], [0.59139, 0.90861, 0.0], [0.09139, 0.09139, 0.68278], [0.65861, 0.15861, 0.81722], [0.84139, 0.65861, 0.5], [0.90861, 0.59139, 0.0]]}, "hill_moduli_GPa": {"young": 89.1, "bulk": 92.7, "shear": 33.2}, "elastic_constants_in_the_relaxed_structures_axes_GPa": [[158.3, 68.2, 58.7, -0.0, -0.0, -0.0], [68.2, 158.3, 58.7, -0.0, -0.0, -0.0], [58.7, 58.7, 147.8, 0.0, -0.0, 0.0], [-0.0, -0.0, 0.0, 23.4, 0.0, -0.0], [-0.0, -0.0, -0.0, 0.0, 23.4, -0.0], [-0.0, -0.0, 0.0, -0.0, -0.0, 34.5]], "elasticity": "Voigt order xx, yy, zz, yz, xz, xy, with engineering shears, from stresses under strains of about 1% with the atoms relaxed. The moduli are Hill's means for random grains.", "run_times": ["r²SCAN relaxation of the cell, 2 runs (24 atoms): 67 to 171 s each on 16 vCPUs (AMD EPYC).", "r²SCAN relaxation in a strained cell, 3 runs (24 atoms): 115 to 148 s each on 60 vCPUs (AMD EPYC).", "r²SCAN relaxation in a strained cell, 3 runs (24 atoms): 175 to 391 s each on 16 vCPUs (AMD EPYC, Intel Xeon).", "r²SCAN bands in the DFT code (24 atoms): 35 s on 16 vCPUs (AMD EPYC)."]}